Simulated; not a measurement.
{"formula": "Sr2TaVO6", "space_group": "I4/m", "property": "magnetocrystalline anisotropy and orbital moments", "method": {"name": "r²SCAN with spin–orbit coupling, in the projected form, by second variation", "program": "dft", "known_error": "Our tests hardly cover such a crystal, and so don't give its error. r²SCAN has no unique form for spins that can tilt. On 60 random magnets with small cells, in the DFT code but with older PAW data and coarser k-meshes, the spin–orbit part in its multicollinear form, which we trust less, differed from the projected form's by a median of 21%, and had the other sign for 6. In the projected form, second variation came within 10% of self-consistent runs for 56 of the 58 of those that had both."}, "notes": ["Spin–orbit coupling is added to the collinear state by second variation. In r²SCAN the spin moments within atomic spheres are V ±1.44 μB. This calculation leaves out the U, so its moments and gap differ from the ground state's. Without spin–orbit coupling, and on a rough k-mesh, the gap is about 0.2 eV.", "With so heavy an element, second variation can be a third off a self-consistent result.", "None of the insulators with first-row d³ or high-spin d⁵ ions that we set against measurement had a measured anisotropy over 0.3 meV per magnetic atom. Where the calculated one was larger, PBE and r²SCAN have differed by as much as a factor of two or three.", "An element's sites are numbered as they come in the structure.", "The remaining notes are on the crystal's structure and ground state.", "In our tests on oxides, the gap in r²SCAN with a U missed measured ones by 0.5 eV on average, and was about as often too wide as too narrow.", "r²SCAN+U can choose the wrong magnetic order, or give one to a crystal that really has none.", "With a U, an order of the d orbitals can distort a crystal far more than it really does."], "caution": "Some of these results are doubtful; see the notes after them.", "structure": {"cell": {"a": 5.548, "c": 8.092}, "sites": [["Sr", "4d", 0, 0.5, 0.25], ["Ta", "2a", 0, 0, 0], ["V", "2b", 0, 0, 0.5], ["O", "4e", 0, 0, 0.2447], ["O", "8h", 0.2141, 0.2861, 0]], "relaxed_in": "r²SCAN+U (U = 1 eV on V)", "starting_structure": "a calculated one from the Materials Project"}, "values": {"anisotropy_constant_MJ_per_m3": -0.48, "anisotropy_energy_meV_per_magnetic_atom": -0.37, "easy_plane_at_right_angles_to": "c", "direction_is_clear_of_the_known_error": null, "orbital_moments_μB": {"spins along c": {"V": 0.001}, "spins along [110]": {"V": -0.057}}}, "ground_state": {"method": "r²SCAN+U", "program": "dft", "energy_above_hull_meV_per_atom": 0, "magnetic_order": "antiferromagnetic"}, "notes_on_the_results": {"notes": ["In the calculated order, spins are parallel out to 5.55 Å, and opposed in all of the V–V pairs at 5.64 Å and in none at 7.85 Å. The real crystal's pattern can be another.", "These values may be far off, even in sign, since it is an insulator whose V has 2 of one spin's d orbitals, and none of the other's, over 80% full.", "The spins come out lying in the plane at right angles to c. Along c they cost 0.373 meV per magnetic atom more, so K = −0.48 MJ/m³.", "In meV per magnetic atom, the energy along [110] less that along c is made of −0.370 from spin–orbit coupling in second variation and −0.003 from the dipolar fields between the atoms (without a sample's shape). Half the change in each element's spin–orbit energy is Sr +0.003, Ta −0.106, V −0.257, O −0.007. That splits what two elements cause together equally between them, and would add up to the first part if second order were exact.", "Orbital moments are means over a site's atoms, projected on orthogonalised (Löwdin) atomic orbitals, in second variation, and positive where parallel to the atom's spin.", "The dipolar part is summed over the spin density of the run without spin–orbit coupling. It leaves out each atom's field on itself, taking an atom to be all the points that lie nearest to it. With touching spheres as the atoms, it would be −0.002 meV per magnetic atom, in place of −0.003.", "In its projected form, r²SCAN sees the spin density only along the direction that is being tested, so a tilt of the spins away from that direction has no exchange field.", "The finest k-mesh has 512 points, with a smearing of 0.05 eV. The directions are compared by their free energies at that smearing. The PAW data and the cutoff, of 594 eV, are the defaults of the DFT code.", "The anisotropy is for 0 K, and includes the dipolar energy. We haven't tested the orbital moments against measurements. The anisotropy belongs to the distorted crystal, and can be quite different in space group I4/mmm, with which the relaxation began.", "The remaining notes are on the crystal's structure and ground state.", "The crystal's relaxation began in space group I4/mmm with 10 atoms in the primitive cell, and didn't keep that symmetry."]}, "run_times": {"this_property": ["r²SCAN single point (20 atoms, 64 k-points, spin-polarised): 22 s on 8 vCPUs (Intel Xeon).", "NumPy and SciPy, dipolar sum over the spin density: 6 s on 8 vCPUs (Intel Xeon).", "r²SCAN single point with force-theorem magnetic anisotropy, continued from the converged state, 2 runs (20 atoms, 64 k-points, spin-polarised): 3.6 min and 7.6 min (512-point k-mesh for the non-self-consistent bands) on 8 vCPUs (Intel Xeon).", "Together these used 93 vCPU-minutes."]}}